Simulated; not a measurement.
{"formula": "Tl2MgVF6", "space_group": "Fm-3m", "property": "effective masses", "method": {"name": "r²SCAN+U without spin–orbit coupling or phonons, as the bare bands' conductivity masses, averaged over each edge's carriers at 300 K", "program": "The DFT code and BoltzTraP2 26.3.1"}, "notes": ["The distance to the next band is the least at one k-point, among the states within 0.1 eV of the edge.", "A density-of-states mass is that of one band with both spins which would hold as many carriers.", "Spin–orbit coupling on its heavy atoms can change the masses markedly.", "The moments are held in their order, which a real crystal may have lost at 300 K. Another order, even of nearly the same energy, can halve or double a heavy mass.", "These masses can depend strongly on the U, and with the same U two codes differed by a quarter in one of our tests. Real carriers in such a crystal may hop as small polarons, which are left out.", "The remaining notes are on the crystal's structure and ground state.", "In our tests on five chlorides and bromides, the gap in r²SCAN with a U was up to 1.5 eV too narrow. We have tested no fluoride, whose gap may be several eV too narrow.", "With spin–orbit coupling a gap in r²SCAN+U is usually too narrow, so it needn't be nearer the real one than the gap without.", "r²SCAN+U can choose the wrong magnetic order, or give one to a crystal that really has none."], "caution": "Some of these results are doubtful; see the notes after them.", "values": {"electron_mass_mₑ": 0.44, "electron_density_of_states_mass_mₑ": 0.65, "effective_density_of_conduction_states_at_300_K_per_cm3": 1.3e+19, "conduction_bottom_at": "X", "distance_to_the_next_conduction_band_of_its_spin_eV": 1.3, "distance_to_the_conduction_bottom_of_the_other_spin_eV": 0.12, "hole_mass_mₑ": 39, "hole_density_of_states_mass_mₑ": 32, "effective_density_of_valence_states_at_300_K_per_cm3": 4.6e+21, "valence_top_at": "X", "distance_to_the_next_valence_band_of_its_spin_eV": 0.0, "distance_to_the_valence_top_of_the_other_spin_eV": 2.7}, "structure": {"cell": {"a": 8.264}, "sites": [["Tl", "8c", 0.25, 0.25, 0.25], ["Mg", "4a", 0, 0, 0], ["V", "4b", 0.5, 0.5, 0.5], ["F", "24e", 0.244, 0, 0]], "relaxed_in": "r²SCAN+U (U = 1 eV on V)", "starting_structure": "a calculated one from the Alexandria database"}, "ground_state": {"method": "r²SCAN+U", "program": "dft", "energy_above_hull_meV_per_atom": 3, "magnetic_order": "ferromagnetic", "kind_of_order_is_decided_in_this_method": false}, "notes_on_the_results": {"notes": ["Two bands of one spin meet at the valence top, to within 5 meV.", "The remaining notes are on the crystal's structure and ground state.", "The magnetic order is undecided, since the lowest states are too close to rank with confidence.", "The gap depends on the order: in r²SCAN+U and on the same k-points, another state, with opposed spins and no net moment, has a gap that is 0.07 eV wider."], "on_the_method": {"known_error": "We have no test on magnets or on bands as narrow as its holes', whose masses depend strongly on the functional and the U, and whose real carriers often hop as small polarons."}}, "run_times": {"this_property": ["r²SCAN+U single point with band energies, 2 runs (10 atoms, 8×8×8 k-mesh, spin-polarised): 29 s (bands at 20 k-points) and 31 s (bands at 1 k-point) on 4 vCPUs (Intel Xeon).", "r²SCAN+U single point with band energies, 5 runs (10 atoms, 8×8×8 k-mesh, spin-polarised): from 7 s (bands at 60 k-points) to 67 s (bands at 320 k-points) on 16 vCPUs, summing to 1.8 min.", "BoltzTraP2, band interpolation and Boltzmann transport (10 atoms, 5 bands, 222 irreducible k-points): 9 s on 4 vCPUs (Intel Xeon).", "Together these used 34 vCPU-minutes."]}}